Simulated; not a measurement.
{"fragment": "Ta(N(CH3)2)2(NH2)", "formula": "TaC4H14N3", "face": "ε-TaN(10-11)", "about": "Part of a network of reactions for the thermal atomic layer deposition of TaN on itself. The slab was cut from the crystal at rev-vdW-DF2's lattice (a = 5.210, c = 2.913 Å), and is 9.2 Å thick, with its lowest 58% of atoms held and N outermost. In rev-vdW-DF2 it had the lowest surface energy of 12 endings with the film's own formula, of 4 low-index faces that aren't polar, each in its smallest cell. In rev-vdW-DF2's tests of this slab with Cl, CO and an adatom, a finer k-mesh than the energies' moved an energy of adsorption by up to 0.02 eV (0.7%), a wider cell (where the site was the same) by 0.006 eV (0.3%), and more held layers by 0.03 eV (1.1%), where the percentages are of those energies' mean size. Vibrations are taken on a rigid slab, so by the reduced mass the stretch of a bond to one of its N, other than H's, can be a quarter or more too low. The film is taken to be this form of the crystal, though it may grow in another, or be amorphous.", "method": "Plane-wave PAW DFT. rev-vdW-DF2 made the structures and vibrations, from starts that learned potentials proposed, and r²SCAN+rVV10, optB88-vdW and RPBE are single points on those structures. optB88-vdW is close kin to rev-vdW-DF2, so their agreement shows little, and RPBE has no dispersion, so it binds large fragments too weakly. A star marks what is adsorbed. Each fragment is alone in its cell on a clean face, where a film that grows is crowded and rough. Energies are electronic, with no zero-point energy unless they say so. The slab is Ta48N48, with its lowest 56 atoms held, in a cell of 1.12 nm² by 27.5 Å, with a dipole correction. Its k-mesh is 2×2 shifted for structures and 3×3 shifted for energies, which are extrapolated from a Gaussian smearing of 0.2 eV. Each energy had a search for lower electronic states. rev-vdW-DF2's also tested for a magnet, and the other methods have spin only where it found one. Free molecules and solids were relaxed in rev-vdW-DF2 too, in cells and meshes of their own, and each method has one cutoff for them and the slab. Atoms count as bonded within 1.22 times the sum of their covalent radii plus 0.1 Å, and hollows of different stacking aren't told apart. Wavenumbers are with the slab held still, so by the reduced mass the stretch of a bond to one of its atoms is too low, by up to about half where that atom is much the lighter.", "search": "The learned potential PET-MAD relaxed 112 starts, which were made by docking it at random sites. It then tried 96 changes to the lowest. Another learned potential relaxed 144 more starts. DFT relaxed 5 of the proposed structures.", "known_errors": ["Against 9 binding energies of H, O and small molecules on Ru, Rh and Ir, derived from measurements, the mean absolute error was 0.33 eV (29% of the mean size) in rev-vdW-DF2, 0.49 (43%) in r²SCAN+rVV10, 0.33 (29%) in optB88-vdW and 0.29 (25%) in RPBE. In rev-vdW-DF2, all of them were too strong. RPBE's error is mostly that of NH₃ and two alkanes, which it binds too weakly or not at all. In rev-vdW-DF2, 7 differences between them of over 0.2 eV (0.61 on average) were 25% off, and 100% had the right sign. So rev-vdW-DF2 missed our pass mark (0.2 eV and 25%, with differences under 50% off and 85% right in sign). Trends between faces are barely tested. No measured case had a halogen, a precursor or a large ligand, or was on Mo or a compound.", "In all 26 whole reactions that were checked against tabulated enthalpies (of metal halides, carbonyls and RuO₄), all four methods put the way from the gaseous precursor to the film too far uphill, by a mean 1.6 to 1.9 eV a molecule (47% to 57% of the mean size). Their spread doesn't show this error, and how it's shared among the steps is unknown.", "A random 75 early fragments were searched again, about three times as hard and from another seed. In rev-vdW-DF2 that found a state over 0.1 eV lower (3% of a mean formation energy) in 6 of them, by at most 0.8 eV. The larger ones among them had had about 50 to 65 starts on PET-MAD, where later ones have 112."], "first_starts_that_became_something_else_on_PET-MAD": {"Ta(N(CH3)2)2* + NH2*": 5, "Ta(N(CH3)2)(NH2)* + N(CH3)2*": 1}, "formation_energy_eV": {"reaction": "Ta(solid) + 4 CH4(g) + 3 NH3(g) → Ta(N(CH3)2)2(NH2)* + 5.5 H2(g)", "rev-vdW-DF2": -0.27, "r²SCAN+rVV10": -0.1, "optB88-vdW": -0.64, "RPBE": 2.37, "range": "3.01 eV, 356% of their mean size (0.54 eV without RPBE)", "signs": "differ, but only by RPBE's"}, "in_rev-vdW-DF2": {"bonded": "Ta to 1 N and 4 Ta; N to 1 Ta (×2)", "bonds_to_the_slab_Å": {"Ta1–N(s)": [2.18], "Ta1–Ta(s)": [2.77, 3.01, 3.29, 3.36], "N6–Ta(s)": [2.22], "N20–Ta(s)": [2.21]}, "own_bonds_Å": {"Ta1–N6": 2.18, "C2–N6": 1.48, "N6–C7": 1.49, "Ta1–N15": 2.0, "C11–N15": 1.45, "N15–C16": 1.46, "Ta1–N20": 2.19}, "bader_charge_e": -0.04, "bader_charges_e": {"Ta1": 1.62, "C2": 0.3, "N6": -1.2, "C7": 0.29, "C11": 0.34, "N15": -1.12, "C16": 0.32, "N20": -1.32}, "work_function_eV": {"clean": 4.28, "with_it": 3.1}, "d_band_centre_of_the_bonded_atoms_when_clean_eV": 0.9, "largest_move_of_a_slab_atom_Å": 0.18, "wavenumbers_cm-1": "52 61 85 91 100 105 147 154 157 175 180 206 214 237 272 280 290 308 331 382 432 443 487 526 579 726 795 892 930 1013 1032 1050 1071 1088 1108 1127 1129 1196 1226 1373 1381 1399 1404 1414 1416 1422 1428 1429 1433 1438 1452 1471 2859 2865 2871 2879 2901 2912 2935 2939 2943 2962 3003 3028 3298 3389", "poses_and_their_eV_above_it_on_the_structures_mesh": [["Ta to 1 N and 4 Ta; N to 1 Ta (×2)", 0.0], ["Ta to 1 N and 4 Ta; N to 1 Ta (×2)", 0.06], ["Ta to 1 N and 4 Ta; N to 1 Ta (×2)", 0.09], ["Ta to 2 N and 4 Ta; N to 1 Ta (×2)", 0.33]], "structure_Å": "Ta1 0.00 0.00 1.32; C2 -2.25 -1.96 2.22; H3 -2.68 -2.97 2.20; H4 -2.24 -1.60 3.26; H5 -2.91 -1.31 1.63; N6 -0.87 -1.97 1.67; C7 -0.04 -2.80 2.57; H8 -0.02 -2.37 3.59; H9 -0.45 -3.82 2.62; H10 0.99 -2.86 2.20; C11 2.89 -0.04 2.61; H12 3.47 0.89 2.74; H13 3.19 -0.75 3.40; H14 3.14 -0.49 1.64; N15 1.46 0.23 2.67; C16 1.09 0.79 3.97; H17 1.41 0.13 4.79; H18 0.00 0.92 4.05; H19 1.57 1.78 4.13; N20 -0.68 2.06 1.62; H21 -0.13 2.64 2.26; H22 -1.67 2.15 1.87; Ta(s) 0.89 0.21 -1.29; Ta(s) -2.54 0.18 -0.86; Ta(s) -0.37 2.74 -0.47; Ta(s) -0.43 -2.38 -0.47; N(s) 1.28 -1.31 0.15"}, "run_times": ["a search for a fragment's poses with the learned potential PET-MAD (118 atoms): 1,163 s on 16 vCPUs (Intel Xeon).", "relaxations with a learned potential, and not DFT (118 atoms): 38 s on one shared H100.", "rev-vdW-DF2 relaxation of a slab, 6 runs (96 to 118 atoms): 72 to 1,801 s each on 16 vCPUs (AMD EPYC, Intel Xeon).", "rev-vdW-DF2 single point on a slab, with a search for lower electronic states, 3 runs (96 to 118 atoms): 88 to 884 s each on 16 vCPUs (AMD EPYC, Intel Xeon).", "r²SCAN+rVV10 single point on a slab, with a search for lower electronic states, 2 runs (96 to 118 atoms): 250 to 280 s each on 16 vCPUs (AMD EPYC).", "optB88-vdW single point on a slab, with a search for lower electronic states, 2 runs (96 to 118 atoms): 127 to 194 s each on 16 vCPUs (Intel Xeon).", "RPBE single point on a slab, with a search for lower electronic states, 2 runs (96 to 118 atoms): 103 to 124 s each on 16 vCPUs (Intel Xeon).", "rev-vdW-DF2 force constants of an adsorbate by finite differences in the DFT code, 4 runs (118 atoms): 799 to 2,081 s each on 16 vCPUs (AMD EPYC, Intel Xeon)."]}